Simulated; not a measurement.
{"formula": "PbLa4Se3", "space_group": "I4/mmm", "property": "relaxed structure and formation energy", "method": {"name": "r²SCAN+rVV10", "program": "our DFT code"}, "notes": ["A learned potential took the relaxation's first steps, and DFT finished it. No distortion of lower symmetry was looked for, except any that an order of spins or orbitals brings, so the crystal may be unstable against one.", "The values with spin–orbit coupling rest on a further run, with no atom moved. All the others leave it out. In our tests on six compounds, our DFT code and VASP differed by 0.01 eV per atom on average in the coupling's effect on the formation energy.", "The hull is built from a list of measured and predicted phases of these elements, in the same method. Most of those were relaxed by a learned potential and then loosely by DFT, which in a few left the potential's cell as it was.", "Without spin–orbit coupling, which lowers free atoms of Tl, Pb, Bi and Po, the cohesive energy is too high.", "The states at the Fermi level are averaged over about 0.1 eV.", "A label such as La1 counts that element's sites, in the structure's order.", "The formation energy is relative to fcc Pb, double hcp La and trigonal Se.", "Our list of phases has no other structure of this formula, so none was compared."], "structure": {"cell": {"a": 6.234, "c": 12.448}, "sites": [["Pb", "2a", 0, 0, 0], ["La", "4c", 0, 0.5, 0], ["La", "4e", 0, 0, 0.2557], ["Se", "2b", 0, 0, 0.5], ["Se", "4d", 0, 0.5, 0.25]], "relaxed_in": "r²SCAN+rVV10", "before_relaxation": {"source": "a calculated one from the Alexandria database", "space_group": "I4/mmm", "cell": {"a": 6.255, "c": 12.498}, "sites": [["Pb", "2a", 0, 0, 0], ["La", "4c", 0, 0.5, 0], ["La", "4e", 0, 0, 0.2568], ["Se", "2b", 0, 0, 0.5], ["Se", "4d", 0, 0.5, 0.25]]}}, "values": {"formation_energy_eV_per_atom": -1.916, "energy_above_hull_meV_per_atom": 1, "cohesive_energy_eV_per_atom": 5.43, "band_gap_eV": 0.0, "states_at_fermi_level_per_eV_per_atom": 0.41, "unenhanced_sommerfeld_coefficient_mJ_per_K2_per_mol_of_atoms": 0.97, "density_g_per_cm3": 6.86, "volume_Å3_per_atom": 30.23, "magnetic_order": "none", "formation_energy_with_spin_orbit_eV_per_atom": -1.931, "band_gap_with_spin_orbit_eV": 0.0, "states_at_fermi_level_with_spin_orbit_per_eV_per_atom": 0.41, "dimensions_of_bonding": 3, "is_polar": false, "nearest_neighbours_Å": {"La–Se": 3.04, "Pb–La": 3.12}, "neighbours": {"Pb": "6 La (4 at 3.12 and 2 at 3.18 Å) [octahedron]", "La1": "4 Se (2 at 3.11 and 2 at 3.12 Å) and 2 Pb at 3.12 Å", "La2": "5 Se (1 at 3.04 and 4 at 3.12 Å) and 1 Pb at 3.18 Å", "Se1": "6 La (2 at 3.04 and 4 at 3.12 Å)", "Se2": "6 La (2 at 3.11 and 4 at 3.12 Å)"}, "lowest_mixture_of_other_formulas": [{"formula": "Pb3La10Se7", "space_group": "C2/m", "share_of_atoms": 0.833, "formation_energy_eV_per_atom": -1.846, "structure_is_by_analogy": true}, {"formula": "LaSe", "space_group": "Fm-3m", "share_of_atoms": 0.167, "formation_energy_eV_per_atom": -2.274, "structure_is_from": "the Materials Project"}], "energy_above_that_mixture_meV_per_atom": 1}, "notes_on_the_results": {"notes": ["Through its 4 Se, La1 shares edges with 4 La, and corners with 12 La (La–Se–La 90 to 180°). Through its 5 Se, La2 shares edges with 8 La, and corners with 9 La (La–Se–La 91 to 180°). That count leaves out Pb.", "The relaxed crystal is itself among the listed phases, one from Alexandria.", "No lower state came from starting with parallel spins."], "on_the_method": {"known_error": "On compounds with a large volume per atom in our tests, it missed measured formation enthalpies by 0.06 eV per atom and volumes by 1.7% on average. Its competing phases and elements may have used any of our builds. Put on one zero, their energies agreed within 0.13 meV per atom in nine of ten, but about one magnetic run in fifty ended in another state."}}, "run_times": {"relaxation_and_ground_state": ["The learned potential PET-MAD, first guess at the structure, which DFT may not use (8 atoms): 8 s on 4 vCPUs (AMD EPYC).", "Our DFT code, r²SCAN+rVV10 single point, 3 runs (8 atoms): from 5 s (147 k-points, light settings) to 12 s (36 k-points, spin-polarised) on 4 vCPUs, summing to 26 s.", "Our DFT code, r²SCAN+rVV10 single point, 2 runs (8 atoms): 8 s (392 k-points) and 9 s (147 k-points, spin-polarised, light settings) on 16 vCPUs (Intel Xeon).", "Our DFT code, r²SCAN+rVV10 relaxation (8 atoms, 147 k-points, 4 steps): 14 s on 4 vCPUs (Intel Xeon Platinum 8488C).", "Our DFT code, r²SCAN+rVV10 single point with band energies (8 atoms, 200 k-points, bands at 100 k-points): 25 s on 4 vCPUs (Intel Xeon Platinum 8488C).", "Our DFT code, r²SCAN+rVV10 single point with density of states (8 atoms, 75 k-points, 600-point k-mesh for the density of states): 11 s on 4 vCPUs (AMD EPYC 9R45).", "Our DFT code, r²SCAN+rVV10+SOC single point with density of states (8 atoms, 75 k-points, 600-point k-mesh for the density of states): 22 s on 16 vCPUs (Intel Xeon).", "Together these used 16 vCPU-minutes."]}}